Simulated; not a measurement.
{"formula": "C7H10B2O5", "space_group": "P-1", "property": "electric field gradients and quadrupole couplings", "method": {"name": "r²SCAN+rVV10", "program": "dft", "known_error": "In our tests on 74 crystals, 83 quadrupole couplings of various elements lay typically 10% from the measured ones, and within 25% four times in five, though small ones can be far off."}, "notes": ["The gradients are for atoms at rest. Vzz is the tensor's principal value of largest size. A coupling is the size of eQVzz/h, for the isotope's tabulated quadrupole moment Q (Stone, IAEA, INDC(NDS)-0833, 2021). A site's number counts its element's sites in the structure's order.", "Our tests had no ²H. Where water or a CH₃, NH₃ or NH₄ group turns, a measured coupling is an average, and can be far smaller.", "The remaining notes are on the crystal's structure and ground state.", "In a crystal of molecules, the gap in r²SCAN+rVV10 was typically 35 to 45% narrower than by G₀W₀ in our tests."], "caution": "Some of these results are doubtful; see the notes after them.", "structure": {"cell": {"a": 4.961, "b": 7.542, "c": 12.198, "alpha": 77.94, "beta": 80.51, "gamma": 77.41}, "sites": [["C", "2i", 0.0438, 0.0199, 0.2955], ["C", "2i", 0.0696, 0.8726, 0.2392], ["C", "2i", 0.1002, 0.1282, 0.8417], ["C", "2i", 0.163, 0.8255, 0.7332], ["C", "2i", 0.1739, 0.5678, 0.3413], ["C", "2i", 0.3056, 0.9705, 0.8656], ["C", "2i", 0.3365, 0.8197, 0.8127], ["H", "2i", 0.0155, 0.5248, 0.3058], ["H", "2i", 0.0873, 0.6092, 0.4226], ["H", "2i", 0.1885, 0.7101, 0.6897], ["H", "2i", 0.2389, 0.4176, 0.9951], ["H", "2i", 0.3076, 0.1455, 0.5], ["H", "2i", 0.3491, 0.4532, 0.3518], ["H", "2i", 0.3447, 0.633, 0.0932], ["H", "2i", 0.443, 0.9653, 0.9272], ["H", "2i", 0.4661, 0.7891, 0.3581], ["H", "2i", 0.4979, 0.6999, 0.8328], ["B", "2i", 0.0639, 0.2913, 0.9072], ["B", "2i", 0.2296, 0.016, 0.3885], ["O", "2i", 0.175, 0.1582, 0.4459], ["O", "2i", 0.1874, 0.5928, 0.0737], ["O", "2i", 0.2772, 0.718, 0.265], ["O", "2i", 0.2866, 0.3208, 0.9484], ["O", "2i", 0.4481, 0.8715, 0.4118]], "relaxed_in": "r²SCAN+rVV10", "starting_structure": "a measured one from the Crystallography Open Database"}, "values": {"sites": {"C1": {"Vzz_1e21_V_per_m2": 3.12, "asymmetry": 0.56}, "C2": {"Vzz_1e21_V_per_m2": -3.79, "asymmetry": 0.34}, "C3": {"Vzz_1e21_V_per_m2": 2.93, "asymmetry": 0.5}, "C4": {"Vzz_1e21_V_per_m2": 3.43, "asymmetry": 0.13}, "C5": {"Vzz_1e21_V_per_m2": 4.71, "asymmetry": 0.07}, "C6": {"Vzz_1e21_V_per_m2": 3.54, "asymmetry": 0.06}, "C7": {"Vzz_1e21_V_per_m2": 2.81, "asymmetry": 0.16}, "H1": {"Vzz_1e21_V_per_m2": 2.75, "asymmetry": 0.09, "isotope": "2H", "quadrupole_coupling_size_MHz": 0.19, "highest_NQR_line_MHz": 0.147}, "H2": {"Vzz_1e21_V_per_m2": 2.64, "asymmetry": 0.09, "isotope": "2H", "quadrupole_coupling_size_MHz": 0.182, "highest_NQR_line_MHz": 0.141}, "H3": {"Vzz_1e21_V_per_m2": 2.89, "asymmetry": 0.05, "isotope": "2H", "quadrupole_coupling_size_MHz": 0.2, "highest_NQR_line_MHz": 0.152}, "H4": {"Vzz_1e21_V_per_m2": 3.25, "asymmetry": 0.1, "isotope": "2H", "quadrupole_coupling_size_MHz": 0.225, "highest_NQR_line_MHz": 0.174}, "H5": {"Vzz_1e21_V_per_m2": 3.27, "asymmetry": 0.09, "isotope": "2H", "quadrupole_coupling_size_MHz": 0.226, "highest_NQR_line_MHz": 0.174}, "H6": {"Vzz_1e21_V_per_m2": 2.8, "asymmetry": 0.08, "isotope": "2H", "quadrupole_coupling_size_MHz": 0.193, "highest_NQR_line_MHz": 0.149}, "H7": {"Vzz_1e21_V_per_m2": 3.6, "asymmetry": 0.09, "isotope": "2H", "quadrupole_coupling_size_MHz": 0.249, "highest_NQR_line_MHz": 0.192}, "H8": {"Vzz_1e21_V_per_m2": 2.87, "asymmetry": 0.05, "isotope": "2H", "quadrupole_coupling_size_MHz": 0.198, "highest_NQR_line_MHz": 0.151}, "H9": {"Vzz_1e21_V_per_m2": 3.7, "asymmetry": 0.08, "isotope": "2H", "quadrupole_coupling_size_MHz": 0.255, "highest_NQR_line_MHz": 0.197}, "H10": {"Vzz_1e21_V_per_m2": 2.88, "asymmetry": 0.06, "isotope": "2H", "quadrupole_coupling_size_MHz": 0.199, "highest_NQR_line_MHz": 0.152}, "B1": {"Vzz_1e21_V_per_m2": 3.05, "asymmetry": 0.38, "Vzz_axis": "at 90° to its shortest bond (to O)", "isotope": "11B", "quadrupole_coupling_size_MHz": 2.99, "highest_NQR_line_MHz": 1.53}, "B2": {"Vzz_1e21_V_per_m2": 2.99, "asymmetry": 0.36, "Vzz_axis": "at 90° to its shortest bond (to O)", "isotope": "11B", "quadrupole_coupling_size_MHz": 2.94, "highest_NQR_line_MHz": 1.5}, "O1": {"Vzz_1e21_V_per_m2": 10.0, "asymmetry": 0.15, "isotope": "17O", "quadrupole_coupling_size_MHz": 6.21, "highest_NQR_line_MHz": 1.85}, "O2": {"Vzz_1e21_V_per_m2": 10.3, "asymmetry": 0.48, "isotope": "17O", "quadrupole_coupling_size_MHz": 6.39, "highest_NQR_line_MHz": 1.84}, "O3": {"Vzz_1e21_V_per_m2": -18.8, "asymmetry": 0.87, "isotope": "17O", "quadrupole_coupling_size_MHz": 11.7, "highest_NQR_line_MHz": 3.15}, "O4": {"Vzz_1e21_V_per_m2": 10.0, "asymmetry": 0.23, "isotope": "17O", "quadrupole_coupling_size_MHz": 6.22, "highest_NQR_line_MHz": 1.85}, "O5": {"Vzz_1e21_V_per_m2": 10.2, "asymmetry": 0.54, "isotope": "17O", "quadrupole_coupling_size_MHz": 6.3, "highest_NQR_line_MHz": 1.8}}}, "ground_state": {"method": "r²SCAN+rVV10", "program": "dft", "energy_above_hull_meV_per_atom": 207, "magnetic_order": "none"}, "notes_on_the_results": {"notes": ["By Löwdin's projections, B1's p orbital along the axis of Vzz holds 0.48 electrons, and the two across it 0.65 each on average; B2's p orbital along the axis of Vzz holds 0.49 electrons, and the two across it 0.65 each on average. These counts move charge from anions to cations, so they compare only between sites with like neighbours, and to about 0.03 electron. In our tests an imbalance of under 0.2 electron followed the gradient poorly.", "Where the asymmetry is near 1, Vzz's sign and axis say little.", "The remaining notes are on the crystal's structure and ground state.", "Its volume ends 5% smaller than in the measured structure from which it began. The calculation leaves out thermal and zero-point expansion."]}, "run_times": {"this_property": ["r²SCAN+rVV10 single point with electric field gradients (48 atoms, 112 k-points): 18 s on 16 vCPUs (AMD EPYC).", "r²SCAN+rVV10 single point (48 atoms, 112 k-points): 72 s on 16 vCPUs (Intel Xeon).", "Together these used 24 vCPU-minutes."]}}